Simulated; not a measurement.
{"formula": "CuTa4Se8", "space_group": "P6_3/mmc", "property": "electric field gradients and quadrupole couplings", "method": {"name": "r²SCAN", "program": "dft", "known_error": "In our tests on 74 crystals, 83 quadrupole couplings of various elements lay typically 10% from the measured ones, and within 25% four times in five, though small ones can be far off."}, "notes": ["The gradients are for atoms at rest. Vzz is the tensor's principal value of largest size. A coupling is the size of eQVzz/h, for the isotope's tabulated quadrupole moment Q (Stone, IAEA, INDC(NDS)-0833, 2021). A site's number counts its element's sites in the structure's order.", "Spin–orbit coupling is left out, which can move the gradients at and beside Ta. In our tests it moved some heavy elements' by next to nothing, and Bi's in Bi₂Se₃ by over half."], "caution": "Some of these results are doubtful; see the notes after them.", "values": {"sites": {"Cu": {"Vzz_1e21_V_per_m2": 1.28, "asymmetry": 0.0, "Vzz_axis": "along c", "isotope": "63Cu", "quadrupole_coupling_size_MHz": 6.81, "highest_NQR_line_MHz": 3.41}, "Ta1": {"Vzz_1e21_V_per_m2": -4.46, "asymmetry": 0.0, "isotope": "181Ta", "quadrupole_coupling_size_MHz": 342, "highest_NQR_line_MHz": 73.3}, "Ta2": {"Vzz_1e21_V_per_m2": -12.9, "asymmetry": 0.73, "isotope": "181Ta", "quadrupole_coupling_size_MHz": 991, "highest_NQR_line_MHz": 200}, "Se1": {"Vzz_1e21_V_per_m2": -0.64, "asymmetry": 0.0}, "Se2": {"Vzz_1e21_V_per_m2": -7.29, "asymmetry": 0.94}}}, "structure": {"cell": {"a": 6.962, "c": 12.885}, "sites": [["Cu", "2a", 0, 0, 0], ["Ta", "2b", 0, 0, 0.25], ["Ta", "6h", 0.4894, 0.9788, 0.25], ["Se", "4f", "1/3", "2/3", 0.1146], ["Se", "12k", 0.1694, 0.3388, 0.6241]], "relaxed_in": "r²SCAN", "starting_structure": "a guess, made by putting other elements into another crystal's structure, and relaxing or resizing it with learned potentials"}, "ground_state": {"method": "r²SCAN", "program": "dft", "energy_above_hull_meV_per_atom": 10, "magnetic_order": "none"}, "notes_on_the_results": {"notes": ["By Löwdin's projections, Cu's d orbitals hold 9.76 electrons, and dxy + dx²−y² − (dxz + dyz)/2 − dz² is +0.05, with z along the axis of Vzz. These counts move charge from anions to cations, so they compare only between sites with like neighbours, and to about 0.03 electron. A positive imbalance makes Vzz more positive, but uneven p orbitals, which aren't counted, often outweigh it.", "At Ta1, Ta2, Se1 and Se2, a coarser mesh of k-points may change the gradient by up to a quarter, or by 0.04 × 10²¹ V/m² where it is small.", "Where the asymmetry is near 1, Vzz's sign and axis say little."]}, "run_times": {"this_property": ["r²SCAN single point with electric field gradients, 2 runs (26 atoms): 28 s (144 k-points) and 40 s (256 k-points) on 16 vCPUs (Intel Xeon).", "r²SCAN single point (26 atoms, 196 k-points): 60 s on 16 vCPUs (Intel Xeon).", "Together these used 34 vCPU-minutes."]}}